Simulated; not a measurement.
{"property": "adsorption energy", "adsorbate": "CO", "adsorbate_name": "carbon monoxide", "adsorbate_formula": "CO", "surface": "bare monoclinic ZrO₂(001)", "series": ["Adsorption of CO on monoclinic ZrO₂(001), changing how the surface is ended"], "definition": "The energy of the slab with one adsorbate, less those of the relaxed clean slab and the free adsorbate, so that a negative one means binding. It has no zero-point, thermal or spin–orbit term.", "method": "Plane-wave PAW DFT, with a dipole correction and Gaussian smearing of 0.01 eV, extrapolated to none. r²SCAN+rVV10 relaxed the slabs at a cutoff of 570 eV with the Γ point. rev-vdW-DF2, RPBE-D3, HSE06-D3 and ωB97M-V are self-consistent single points on those structures, at 510 eV (570 for ωB97M-V). D3 is the dftd3 library's, with zero damping for RPBE and Becke–Johnson damping for HSE06. The free adsorbate is in a box, at Γ. The DFT code's cutoffs are the middle of a smooth edge, and its single points have its search for lower electronic states. The slab's runs have no spin, and that with the adsorbate was tested for a magnetic state.", "slab": "The slab was cut from the bulk crystal, with 4 trilayers, of which the lowest is held. Its back is bare and relaxed. Its cell has 64 O and 32 Zr, and one adsorbate on one side, which is 0.93 per nm².", "search": "The learned potential PET-MAD with D3 proposed poses from 80 starts and 24 further moves. DFT took a few steps in 5 trials, and went on to relax 2. The search was for the whole molecule, and didn't look for its reactions, whose products may lie much lower. Starts were put in contact, so a barrier may lie between the gas and a structure here.", "known_errors": "Against 25 measured energies of small molecules on bare MgO, TiO₂ and ZnO, r²SCAN+rVV10 passed our check. It missed them by 0.12 eV on average (20% of their mean), always binding too strongly, and changes between like cases by 0.08 eV (23%). The other methods' errors in the energies were 9% in rev-vdW-DF2, 17% in RPBE-D3, 24% in HSE06-D3 and 19% in ωB97M-V. In 76 adsorptions of molecules on silicon and, less often, its oxide and nitride, mostly weak ones, the mean differences from our values corrected to CCSD(T) were 8% (0.05 eV) for r²SCAN+rVV10, 10% for rev-vdW-DF2, 12% for ωB97M-V, 15% for RPBE-D3 and 17% for HSE06-D3. In 70 random cases, two searches that were at least as thorough as this one differed by over 0.05 eV in five (by up to 1.2 eV, or about 50%), and in a sixth only one of them found a minimum with the molecule whole. So a lower structure is missed in a few per cent or more. In 25 cases, 1.3 to 2 times the area moved the energy by 0.02 eV on average (1%), and 0.19 at most. In 27 cases on nine crystalline faces, a slab half as thick again moved it by 0.01 eV on average (1%) and 0.08 at most, but on rutile TiO₂(110) the thickness moved it by up to 0.3 eV (12%).", "notes": ["The energies here count from a higher, metastable form."], "adsorption_energy_eV": {"r²SCAN+rVV10": -1.37, "rev-vdW-DF2": -1.12, "RPBE-D3": -0.67, "HSE06-D3": -1.48, "ωB97M-V": -1.14}, "agreement": "The 5 functionals agree on the sign. They span 0.81 eV, or 59% of r²SCAN+rVV10's value.", "in_r²SCAN+rVV10": {"geometry": {"about": "A bond here is a distance within 0.4 Å of the sum of two covalent radii, or 0.3 Å with H.", "binding": "Its O is bonded to 1 Zr of the surface; its C is bonded to 1 O and 1 Zr of the surface. Within the slab 1 Zr–O bond opened and 1 Zr–O bond formed.", "bonds_to_the_surface": {"adsorbate O to surface Zr (which had bonds to 5 O)": {"ang": [2.12], "bond_index_ICOBI": [0.54]}, "adsorbate C to surface Zr (which had bonds to 6 O)": {"ang": [2.25], "bond_index_ICOBI": [0.55]}, "adsorbate C to surface O (which had bonds to 2 Zr)": {"ang": [1.31], "bond_index_ICOBI": [1.28]}}, "height_of_its_lowest_C_over_the_outermost_O_ang": 0.2, "its_most_changed_bonds_free_and_adsorbed_ang": {"C–O": [[1.126, 1.268]]}, "largest_move_in_the_slab_but_for_H_ang": {"O": 1.81}, "shortest_distance_to_its_periodic_images_ang": 9.45}, "parts_of_the_energy_eV": {"straining_the_slab": 1.75, "straining_the_adsorbate": 0.89, "joining_the_two_in_those_shapes": -4.01}, "rVV10's_term_within_the_whole_eV": -0.19, "bader_charges_e": {"net_on_the_adsorbate's_atoms": -0.08, "at_its_closest_bonds_before_and_after": {"adsorbate O": [-1.21, -1.29], "surface Zr (which had bonds to 5 O)": [2.61, 2.6], "surface Zr (which had bonds to 6 O)": [2.63, 2.58], "adsorbate C": [1.21, 1.21]}}, "dipole_of_the_free_adsorbate_debye": 0.18, "shift_of_the_vacuum_level_on_adsorption_eV": 0.25, "vibrations": {"about": "Harmonic and unscaled. The slab is fixed but for atoms bonded to the adsorbate (unless 6.5 or more times as heavy as their partner), so some modes are partly the slab's. The zero-point change is with all of it fixed. The adsorbed list has only modes with over 12% of their kinetic energy on the adsorbate. Modes against the surface are rough, and those under 100 cm⁻¹ aren't listed.", "free_per_cm": [2196], "adsorbed_per_cm": [1455, 1183, 758, 421, 356, 340, 312, 299, 293, 233, 189, 127], "change_of_zero_point_energy_on_adsorption_eV": 0.11}, "other_relaxed_structures": [{"binding": "Its C is bonded to 1 Zr of the surface.", "closest_bonds": ["adsorbate C to surface Zr (which had bonds to 5 O), 2.59 Å"], "energy_from_the_same_zero_eV": -0.67}], "structure": {"about": "In Å, from the slab's nearest atom, with z along the outward normal.", "cell_ang": [[10.255, 0.0, 0.0], [0.0, 10.464, 0.0], [0.0, 0.0, 27.0]], "adsorbate": ["C -1.28 -0.26 -0.05", "O -2.14 0.58 0.35"], "nearest_atoms_of_the_slab": ["O 0.00 0.00 0.00", "Zr -3.51 1.46 -1.01", "Zr -0.20 -1.73 -1.37", "O -2.09 2.56 -1.82", "O -1.33 -0.56 -3.03", "O -1.91 -2.78 -1.90", "O -4.14 -0.18 -2.07", "O -4.70 2.66 -0.10", "O 1.15 -0.39 -2.36", "O 0.77 -3.06 -0.24", "Zr 1.71 1.21 -1.04", "O 0.62 2.72 -0.22"]}}, "orbital_levels_from_the_vacuum_eV": {"about": "A thin slab's edges differ from a thick crystal's, and may be those of either face. An empty level within 1.2 eV of the vacuum is left out.", "r²SCAN+rVV10": {"clean_slab_over_the_whole_zone": {"highest_filled": -7.34, "lowest_empty": -3.36}, "free_adsorbate": {"highest_filled": -9.43, "lowest_empty": -1.61}, "with_the_adsorbate_on_the_mesh": {"highest_filled": -6.72, "lowest_empty": -3.6, "shares_of_those_on_the_adsorbate": [0.58, 0.0]}}, "HSE06": {"clean_slab_over_the_whole_zone": {"highest_filled": -8.05, "lowest_empty": -2.99}, "free_adsorbate": {"highest_filled": -10.32}, "with_the_adsorbate_on_the_mesh": {"highest_filled": -7.39, "lowest_empty": -3.26, "shares_of_those_on_the_adsorbate": [0.59, 0.0]}}}, "runs_below": "They are those on the slab with its adsorbate, and any that ran out of memory. The references' had like inputs, and are left out with their warnings. The first steps were stopped after six on purpose, which the DFT code can call a failure.", "run_times": ["search for poses with the learned potential PET-MAD-S 1.6.0 and D3 (98 atoms): 748 s on 16 vCPUs (AMD EPYC).", "r²SCAN+rVV10 first steps from several poses in the DFT code, 2 runs (98 atoms): 100 to 194 s each on 8 vCPUs (AMD EPYC, Intel Xeon).", "r²SCAN+rVV10 relaxation, 2 runs (98 atoms): 28 to 63 s each on 8 vCPUs (AMD EPYC, Intel Xeon).", "r²SCAN+rVV10 forces at displaced structures, for vibrations, in the DFT code (98 atoms): 480 s on 8 vCPUs (AMD EPYC).", "r²SCAN+rVV10 single point, 2 runs (98 atoms): 190 to 255 s each on 8 vCPUs (AMD EPYC, Intel Xeon).", "rev-vdW-DF2 and RPBE single points (98 atoms): 30 s on 8 vCPUs (AMD EPYC).", "HSE06 single point (98 atoms): 322 s on 8 vCPUs (AMD EPYC).", "ωB97M-V single point (98 atoms): 1,672 s on 8 vCPUs (Intel Xeon)."]}